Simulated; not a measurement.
{"formula": "FeNi6Rh2", "space_group": "C2/m", "property": "orbital make-up of the electronic states", "method": {"name": "r²SCAN, with Löwdin's projections of the states", "program": "our DFT code", "known_error": "In our tests on 61 crystals, our DFT code and VASP agreed within 0.05 eV on a centre and 1 point on a share nine times in ten, but another choice of orbitals often changes a share by 10 to 60% of itself, and typically moves a centre by 0.1 eV, or by 0.3 for an early metal's d and 0.7 for a metal's p."}, "notes": ["Our DFT code projects the states on free atoms' orbitals, made orthogonal by Löwdin's method, and our own script averages over energy, so counts and shares are approximate.", "A shell's centre is the mean energy of the middle 80% of its filled states, over all its element's atoms, and its marks are the means around their 10% and 90% points. Its count includes its share of the bonds, so a formally empty shell has one too.", "Energies are from the Fermi level, and states are counted down to −12 eV. A shell may have gaps between its marks, so its centre is a mean and needn't be a level. Weight in a distant band can pull a mark far out, and the centre too.", "Densities of states are of both spins, and are converged to about 5%, except beside narrow peaks and in dips. Those at the Fermi level are averaged over about 0.1 eV, so beside a steep edge they take in its tail.", "The rest of the states lies in shells that aren't named, such as most elements' outer s, or in no orbital, as between the atoms. Most metals' empty p shells aren't projected on, so their neighbours' counts and shares take in part of that weight.", "The remaining notes are on the crystal's structure and ground state.", "r²SCAN puts the magnetic metals Cr, Fe and Co too low in energy beside many of their compounds, so one that has been made can seem unstable, most of all where that element is among its competing phases.", "A non-collinear magnetic order, of which none was calculated, may be lower.", "r²SCAN can give a metal moments that are too large, or that the real one lacks, and can choose the wrong order."], "caution": "The crystal's structure or ground state is in some doubt; see the notes after the results.", "values": {"filled_shells": {"Fe 3d": {"electrons_per_atom": 6.5, "centre_eV": -3.47, "lower_mark_eV": -5.4, "upper_mark_eV": -1.0}, "Ni 3d": {"electrons_per_atom": 8.8, "centre_eV": -2.23, "lower_mark_eV": -4.2, "upper_mark_eV": -0.7}, "Rh 4d": {"electrons_per_atom": 8.4, "centre_eV": -3.0, "lower_mark_eV": -5.2, "upper_mark_eV": -0.7}}, "states_at_the_fermi_level_per_eV_per_atom": 0.86, "mean_states_per_eV_per_atom_in_ranges_from_the_fermi_level": {"−1.5 to 0 eV": 1.72, "−0.3 to 0 eV": 0.98, "0 to 0.3 eV": 0.79, "0 to 1.5 eV": 0.76}, "shares_at_the_fermi_level_percent": {"Ni 3d": 68, "Rh 4d": 17, "Fe 3d": 5, "the rest": 10}, "states_at_the_fermi_level_per_eV_per_atom_of_its_element": {"Fe 3d": 0.41, "Ni 3d": 0.88, "Rh 4d": 0.67}}, "structure": {"cell": {"a": 10.847, "b": 3.559, "c": 5.695, "beta": 108.68}, "sites": [["Fe", "2a", 0, 0, 0], ["Ni", "4i", 0.1158, 0, 0.6748], ["Ni", "4i", 0.2239, 0, 0.3303], ["Ni", "4i", 0.33, 0, 0.0016], ["Rh", "4i", 0.4416, 0, 0.6681]], "relaxed_in": "r²SCAN", "starting_structure": "a calculated one from the Alexandria database"}, "ground_state": {"method": "r²SCAN", "program": "our DFT code", "energy_above_hull_meV_per_atom": 21, "magnetic_order": "ferromagnetic"}, "notes_on_the_results": {"notes": ["Within 1.5 eV of the Fermi level the density of states, per eV and atom and averaged over about 0.1 eV, is highest (2.43) at −1.45 eV. Within 1.5 eV of the Fermi level it is lowest (0.58) at +1.40 eV.", "The remaining notes are on the crystal's structure and ground state.", "The ground state leaves out spin–orbit coupling, which is strong on Rh, and can change or remove the moments, and with them the order and any gap."]}, "run_times": {"this_property": ["Our DFT code, r²SCAN single point with density of states (9 atoms, 847 k-points, 4,800-point k-mesh for the density of states, spin-polarised): 2.8 min on 16 vCPUs (AMD EPYC)."]}}